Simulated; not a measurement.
{"series": "Re adatoms on bare faces of compounds and semiconductors", "what_changes": "the substrate", "about": "These values are gathered from the members' own records, and the series may have further members that aren't given here. A pair of members is compared in the methods that have both. The methods disagree on it if two put it in opposite orders, each by more than any stated margin, and it's otherwise too close to tell if one is within that margin. Signs are counted likewise. A percentage is null where the mean size is within the margin. Agreement between methods doesn't show that they're right.", "quantities": [{"quantity": "barrier for hopping, in the easiest direction, in eV", "methods_and_checks": ["Plane-wave PAW in the DFT code. Sites and paths were searched on a learned potential that was corrected to each member's first method, and were converged in every semilocal one, while any hybrid's values are single points. A barrier for hopping is the highest saddle on the lowest route that was found from the adatom's lowest site to a copy of it, less that site's energy. On flat faces, mostly of metals, r²SCAN+rVV10's barriers have a median error of 26% against 87 measurements, which misses our mark of 20%. Only 9 of them weren't on metals."], "members": [{"member": "bare AlN(10-10)", "note": "Its own record lists a doubt.", "r²SCAN+rVV10": 0.249, "rev-vdW-DF2": 0.432, "PBEsol": 0.604, "HSE06": 0.216}, {"member": "bare CoSi₂(111), ending in a Si–Co–Si trilayer", "r²SCAN+rVV10": 2.991, "rev-vdW-DF2": 2.947, "RPBE": 2.829}, {"member": "bare GaN(10-10)", "note": "Its own record lists a doubt, and the adatom is only metastable on the surface. A rearranged structure has an adsorption energy of -3.54 eV in r²SCAN+rVV10.", "r²SCAN+rVV10": 0.665, "rev-vdW-DF2": 1.112, "PBEsol": 1.214, "HSE06": 0.457}, {"member": "bare MgO(100)", "note": "Its own record lists a doubt.", "r²SCAN+rVV10": 0.473, "rev-vdW-DF2": 0.548, "PBEsol": 0.674, "HSE06": 0.324}, {"member": "bare NiAl(110)", "note": "Its own record lists a doubt.", "r²SCAN+rVV10": 0.838, "rev-vdW-DF2": 0.937, "RPBE": 0.764}, {"member": "bare NiSi(010), in the setting Pnma, whose b is the shortest axis", "note": "Its own record lists a doubt.", "r²SCAN+rVV10": 2.479, "rev-vdW-DF2": 2.523, "RPBE": 2.382}, {"member": "bare RuAl(110)", "note": "Its own record lists a doubt.", "rev-vdW-DF2": 1.462, "r²SCAN+rVV10": 1.51, "RPBE": 1.332}, {"member": "bare TaC(100)", "note": "Its own record lists a doubt.", "r²SCAN+rVV10": 0.389, "rev-vdW-DF2": 0.256, "RPBE": 0.321}, {"member": "bare TiC(100)", "r²SCAN+rVV10": 0.981, "rev-vdW-DF2": 0.998, "RPBE": 1.059}, {"member": "bare WC(0001), ending in W", "r²SCAN+rVV10": 0.655, "rev-vdW-DF2": 0.713, "RPBE": 0.683}, {"member": "bare ZrN(100)", "note": "Its own record lists a doubt.", "r²SCAN+rVV10": 1.521, "rev-vdW-DF2": 1.789, "RPBE": 1.508}, {"member": "bare tetragonal W₂N(001), of the β-Mo₂N type", "note": "Its own record lists a doubt, and the adatom is only metastable on the surface. A rearranged structure has an adsorption energy of -7.18 eV in rev-vdW-DF2.", "rev-vdW-DF2": 1.416, "r²SCAN+rVV10": 1.322, "RPBE": 1.319}, {"member": "bare α-Al₂O₃(0001)", "r²SCAN+rVV10": 0.24, "rev-vdW-DF2": 0.215, "PBEsol": 0.245, "HSE06": 0.191}, {"member": "bare α-quartz SiO₂(0001), closed by siloxane bridges", "note": "Its own record lists a doubt.", "r²SCAN+rVV10": 0.032, "rev-vdW-DF2": 0.019, "PBEsol": 0.005}, {"member": "bare β-Mo₂N(001)", "note": "Its own record lists a doubt, and the adatom is only metastable on the surface. A rearranged structure has an adsorption energy of -6.19 eV in rev-vdW-DF2.", "rev-vdW-DF2": 1.138, "r²SCAN+rVV10": 1.081, "RPBE": 1.038}, {"member": "bare β-Si₃N₄(0001)", "note": "Its own record lists a doubt, and the adatom is only metastable on the surface. A rearranged structure has an adsorption energy of -6.40 eV in r²SCAN+rVV10."}, {"member": "bare θ-TaN(0001), ending in Ta", "note": "Its own record lists a doubt.", "rev-vdW-DF2": 0.381, "r²SCAN+rVV10": 0.333, "RPBE": 0.352}]}, {"quantity": "barrier for hopping, in any other direction, in eV", "methods_and_checks": ["Plane-wave PAW in the DFT code. Sites and paths were searched on a learned potential that was corrected to each member's first method, and were converged in every semilocal one, while any hybrid's values are single points. A barrier for hopping is the highest saddle on the lowest route that was found from the adatom's lowest site to a copy of it, less that site's energy. On flat faces, mostly of metals, r²SCAN+rVV10's barriers have a median error of 26% against 87 measurements, which misses our mark of 20%. Only 9 of them weren't on metals."], "members": [{"member": "bare AlN(10-10)", "note": "Its own record lists a doubt.", "r²SCAN+rVV10": 1.441, "rev-vdW-DF2": 1.845, "PBEsol": 2.188, "HSE06": 1.264}, {"member": "bare GaN(10-10)", "note": "Its own record lists a doubt, and the adatom is only metastable on the surface. A rearranged structure has an adsorption energy of -3.54 eV in r²SCAN+rVV10.", "r²SCAN+rVV10": 1.895, "rev-vdW-DF2": 2.639, "PBEsol": 2.78, "HSE06": 1.638}, {"member": "bare α-quartz SiO₂(0001), closed by siloxane bridges", "note": "Its own record lists a doubt.", "r²SCAN+rVV10": 0.037, "rev-vdW-DF2": 0.024, "PBEsol": 0.009}], "agreement": {"margin": 0.02, "all methods": {"on_each_member's_sign": {"agree": 2, "disagree": 0, "too_close_to_tell": 1}, "on_each_pair's_order": {"agree": 3, "disagree": 0}}, "rev-vdW-DF2 against r²SCAN+rVV10": {"on_each_member's_sign": {"agree": 3, "disagree": 0}, "on_each_pair's_order": {"agree": 3, "disagree": 0}, "mean_difference": 0.378, "mean_absolute_difference_as_percent_of_the_mean_size": 34.4, "mean_absolute_difference_in_changes_between_members_as_percent_of_their_mean_size": 40.7}, "PBEsol against r²SCAN+rVV10": {"on_each_member's_sign": {"agree": 2, "disagree": 0, "too_close_to_tell": 1}, "on_each_pair's_order": {"agree": 3, "disagree": 0}, "mean_difference": 0.535, "mean_absolute_difference_as_percent_of_the_mean_size": 49.2, "mean_absolute_difference_in_changes_between_members_as_percent_of_their_mean_size": 49.1}, "HSE06 against r²SCAN+rVV10": {"on_each_member's_sign": {"agree": 2, "disagree": 0}, "on_each_pair's_order": {"agree": 1, "disagree": 0}, "mean_difference": -0.217, "mean_absolute_difference_as_percent_of_the_mean_size": 13.0, "mean_absolute_difference_in_changes_between_members_as_percent_of_their_mean_size": 17.6}}}, {"quantity": "adsorption energy, in eV", "methods_and_checks": ["Plane-wave PAW in the DFT code. Sites and paths were searched on a learned potential that was corrected to each member's first method, and were converged in every semilocal one, while any hybrid's values are single points. An adsorption energy is from the clean slab and the free atom, and is negative where the atom binds. Against 26 measured adsorption energies of metal atoms, nearly all on metals, r²SCAN+rVV10's median error is 26% (0.53 eV; always guessing the measured median gives 15%), and it binds too strongly in 21. That misses our mark of 10%."], "members": [{"member": "bare AlN(10-10)", "note": "Its own record lists a doubt.", "r²SCAN+rVV10": -2.735, "rev-vdW-DF2": -2.894, "PBEsol": -3.406, "HSE06+D3(BJ)": -2.537}, {"member": "bare CoSi₂(111), ending in a Si–Co–Si trilayer", "r²SCAN+rVV10": -7.479, "rev-vdW-DF2": -7.288, "RPBE": -6.402}, {"member": "bare GaAs(110)", "note": "Its own record lists a doubt, and the adatom is only metastable on the surface. A rearranged structure has an adsorption energy of -4.52 eV in r²SCAN+rVV10.", "r²SCAN+rVV10": -3.805, "rev-vdW-DF2": -3.995, "HSE06+D3(BJ)": -3.442}, {"member": "bare GaN(10-10)", "note": "Its own record lists a doubt, and the adatom is only metastable on the surface. A rearranged structure has an adsorption energy of -3.54 eV in r²SCAN+rVV10.", "r²SCAN+rVV10": -3.261, "rev-vdW-DF2": -3.683, "PBEsol": -4.003, "HSE06+D3(BJ)": -2.859}, {"member": "bare Ge(100), with buckled dimers (p(2×2))", "note": "Its own record lists a doubt, and the adatom is only metastable on the surface. A rearranged structure has an adsorption energy of -6.31 eV in r²SCAN+rVV10.", "r²SCAN+rVV10": -5.125, "rev-vdW-DF2": -5.479, "HSE06+D3(BJ)": -4.529}, {"member": "bare InAs(110)", "note": "Its own record lists a doubt, and the adatom is only metastable on the surface.", "rev-vdW-DF2": -2.63}, {"member": "bare MgO(100)", "note": "Its own record lists a doubt.", "r²SCAN+rVV10": -1.144, "rev-vdW-DF2": -0.953, "PBEsol": -1.241, "HSE06+D3(BJ)": -1.051}, {"member": "bare NiAl(110)", "note": "Its own record lists a doubt.", "r²SCAN+rVV10": -4.104, "rev-vdW-DF2": -4.319, "RPBE": -3.348}, {"member": "bare NiSi(010), in the setting Pnma, whose b is the shortest axis", "note": "Its own record lists a doubt.", "r²SCAN+rVV10": -7.009, "rev-vdW-DF2": -7.052, "RPBE": -6.172}, {"member": "bare RuAl(110)", "note": "Its own record lists a doubt.", "rev-vdW-DF2": -5.909, "r²SCAN+rVV10": -5.64, "RPBE": -4.866}, {"member": "bare Si(100), with buckled dimers (p(2×2))", "note": "Its own record lists a doubt, and the adatom is only metastable on the surface. A rearranged structure has an adsorption energy of -7.86 eV in r²SCAN+rVV10.", "r²SCAN+rVV10": -5.662, "rev-vdW-DF2": -5.759, "PBEsol": -6.708, "HSE06+D3(BJ)": -4.867}, {"member": "bare TaC(100)", "note": "Its own record lists a doubt.", "r²SCAN+rVV10": -4.267, "rev-vdW-DF2": -4.549, "RPBE": -3.586}, {"member": "bare TiC(100)", "r²SCAN+rVV10": -4.511, "rev-vdW-DF2": -4.892, "RPBE": -3.913}, {"member": "bare WC(0001), ending in W", "r²SCAN+rVV10": -6.269, "rev-vdW-DF2": -6.612, "RPBE": -5.611}, {"member": "bare ZrN(100)", "note": "Its own record lists a doubt.", "r²SCAN+rVV10": -4.14, "rev-vdW-DF2": -4.392, "RPBE": -3.39}, {"member": "bare anatase TiO₂(101)", "note": "Its own record lists a doubt, and the adatom is only metastable on the surface. A rearranged structure has an adsorption energy of -3.32 eV in r²SCAN+rVV10.", "r²SCAN+rVV10": -3.111, "rev-vdW-DF2": -3.491, "PBEsol": -4.273, "HSE06+D3(BJ)": -2.341}, {"member": "bare cubic TaN(100), distorted", "note": "Its own record lists a doubt, and the adatom is only metastable on the surface. A rearranged structure has an adsorption energy of -5.87 eV in rev-vdW-DF2.", "rev-vdW-DF2": -4.757, "r²SCAN+rVV10": -4.599, "RPBE": -4.011}, {"member": "bare monoclinic ZrO₂(-111)", "note": "Its own record lists a doubt, and the adatom is only metastable on the surface. A rearranged structure has an adsorption energy of -3.44 eV in r²SCAN+rVV10.", "r²SCAN+rVV10": -2.304, "rev-vdW-DF2": -2.48, "PBEsol": -3.06, "HSE06+D3(BJ)": -1.908}, {"member": "bare tetragonal W₂N(001), of the β-Mo₂N type", "note": "Its own record lists a doubt, and the adatom is only metastable on the surface. A rearranged structure has an adsorption energy of -7.18 eV in rev-vdW-DF2.", "rev-vdW-DF2": -5.949, "r²SCAN+rVV10": -5.744, "RPBE": -4.887}, {"member": "bare wurtzite ZnO(10-10)", "note": "Its own record lists a doubt, and the adatom is only metastable on the surface. A rearranged structure has an adsorption energy of -4.15 eV in r²SCAN+rVV10.", "r²SCAN+rVV10": -2.415, "rev-vdW-DF2": -2.361, "PBEsol": -2.554, "HSE06+D3(BJ)": -2.003}, {"member": "bare α-Al₂O₃(0001)", "r²SCAN+rVV10": -1.697, "rev-vdW-DF2": -1.31, "PBEsol": -1.494, "HSE06+D3(BJ)": -1.561}, {"member": "bare α-quartz SiO₂(0001), closed by siloxane bridges", "note": "Its own record lists a doubt.", "r²SCAN+rVV10": -0.162, "rev-vdW-DF2": -0.142, "PBEsol": -0.032, "HSE06+D3(BJ)": -0.35}, {"member": "bare β-Mo₂N(001)", "note": "Its own record lists a doubt, and the adatom is only metastable on the surface. A rearranged structure has an adsorption energy of -6.19 eV in rev-vdW-DF2.", "rev-vdW-DF2": -5.447, "r²SCAN+rVV10": -5.119, "RPBE": -4.283}, {"member": "bare β-Si₃N₄(0001)", "note": "Its own record lists a doubt, and the adatom is only metastable on the surface. A rearranged structure has an adsorption energy of -6.40 eV in r²SCAN+rVV10.", "r²SCAN+rVV10": -5.849, "rev-vdW-DF2": -5.942, "PBEsol": -6.61, "HSE06+D3(BJ)": -5.54}, {"member": "bare θ-TaN(0001), ending in Ta", "note": "Its own record lists a doubt.", "rev-vdW-DF2": -7.132, "r²SCAN+rVV10": -6.946, "RPBE": -6.248}], "agreement": {"margin": 0.02, "all methods": {"on_each_member's_sign": {"agree": 24, "disagree": 0}, "on_each_pair's_order": {"agree": 267, "disagree": 7, "too_close_to_tell": 2}}, "r²SCAN+rVV10 against rev-vdW-DF2": {"on_each_member's_sign": {"agree": 24, "disagree": 0}, "on_each_pair's_order": {"agree": 270, "disagree": 4, "too_close_to_tell": 2}, "mean_difference": 0.154, "mean_absolute_difference_as_percent_of_the_mean_size": 5.0, "mean_absolute_difference_in_changes_between_members_as_percent_of_their_mean_size": 9.9}, "HSE06+D3(BJ) against rev-vdW-DF2": {"on_each_member's_sign": {"agree": 12, "disagree": 0}, "on_each_pair's_order": {"agree": 64, "disagree": 2}, "mean_difference": 0.458, "mean_absolute_difference_as_percent_of_the_mean_size": 17.2, "mean_absolute_difference_in_changes_between_members_as_percent_of_their_mean_size": 24.2}, "RPBE against rev-vdW-DF2": {"on_each_member's_sign": {"agree": 12, "disagree": 0}, "on_each_pair's_order": {"agree": 65, "disagree": 1}, "mean_difference": 0.965, "mean_absolute_difference_as_percent_of_the_mean_size": 17.0, "mean_absolute_difference_in_changes_between_members_as_percent_of_their_mean_size": 9.2}, "PBEsol against rev-vdW-DF2": {"on_each_member's_sign": {"agree": 10, "disagree": 0}, "on_each_pair's_order": {"agree": 43, "disagree": 2}, "mean_difference": -0.437, "mean_absolute_difference_as_percent_of_the_mean_size": 15.8, "mean_absolute_difference_in_changes_between_members_as_percent_of_their_mean_size": 16.9}}}]}